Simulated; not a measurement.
{"formula": "Sc3C2", "space_group": "R-3m", "property": "one free layer's structure and bands, and the energy to peel it off the crystal", "method": {"name": "r²SCAN+rVV10", "program": "dft", "known_error": "In our tests its exfoliation energies lay within the wide scatter of measurements for three crystals and 35% under the one measurement for a fourth, and of gapless layers only graphene has been compared, whose work function it put 0.3 eV too low."}, "notes": ["Those differ slightly, which adds to the error of any difference between the runs, and can by itself fail a check.", "The layer's values leave out spin–orbit coupling.", "The layer was relaxed with about 14 Å of vacuum between its images, keeping its symmetry, and wasn't tested for distortions or unstable vibrations. Its cell is converged to about 0.3% by its stress, with any steps made between relaxations in fixed cells.", "The space group and the ground state are the bulk crystal's, as are the sizes of the errors in the later notes, though their warnings about the method hold for the layer too."], "caution": "Some of these results are doubtful; see the notes after them.", "structure": {"free_layer": {"layer_group_in_its_standard_setting": "p-3m1", "cell": {"a": 3.37, "b": 3.37, "gamma": 120.0}, "columns": ["element", "x", "y", "height_Å"], "atoms": [["Sc", 0.3333, 0.6667, -2.452], ["Sc", 0.0, 0.0, 0.0], ["Sc", 0.6667, 0.3333, 2.452], ["C", 0.6667, 0.3333, -1.462], ["C", 0.3333, 0.6667, 1.462]], "relaxed_in": "r²SCAN+rVV10"}, "bulk_crystal": {"cell": {"a": 3.355, "c": 25.657}, "sites": [["Sc", "3a", 0, 0, 0], ["Sc", "6c", 0, 0, 0.2368], ["C", "6c", 0, 0, 0.3899]], "relaxed_in": "r²SCAN+rVV10", "starting_structure": "a calculated one, made by putting other elements into a structure from the Materials Project or the Crystallography Open Database and relaxing it with the learned potential PET-OMat"}}, "values": {"exfoliation_energy_meV_per_Å2": 100.5, "exfoliation_energy_meV_per_atom": 196, "exfoliation_energy_from_a_better_stacking_meV_per_Å2": 105.1, "layer_band_gap_eV": 0.0, "layer_states_at_fermi_level_per_eV_per_atom": 0.55, "layer_work_function_eV": 3.93, "layer_magnetic_order": "none", "layer_thickness_between_outermost_nuclei_Å": 4.9, "layer_strain_when_freed_percent": 0.5, "layer_spacing_in_the_crystal_Å": 8.55, "shortest_contact_between_layers_Å": 4.08}, "ground_state": {"method": "r²SCAN+rVV10", "program": "dft", "energy_above_hull_meV_per_atom": 52, "magnetic_order": "none"}, "notes_on_the_results": {"notes": ["By an estimate from runs of rigid layers, the crystal would gain 4.6 meV/Å² by sliding its layers to another stacking.", "The shortest contact between the crystal's layers is Sc–Sc, which may be partly a chemical bond, unlike those in the van der Waals crystals of our tests.", "The remaining notes are on the crystal's structure and ground state.", "Another structure of this formula, one from Alexandria in space group P-3m1, lies 17 meV per atom below the crystal."]}, "run_times": {"this_property": ["r²SCAN+rVV10 single point, 4 runs (5 atoms, 2,312 k-points): 15 to 32 s each on 4 vCPUs (AMD EPYC), summing to 92 s.", "r²SCAN+rVV10 single point (5 atoms, 2,312 k-points): 22 s on 16 vCPUs (AMD EPYC).", "r²SCAN+rVV10 single point, 4 runs (5 atoms, 289 k-points, cell with vacuum): from 11 s to 35 s (spin-polarised) on 4 vCPUs (AMD EPYC), summing to 89 s.", "r²SCAN+rVV10 relaxation in a fixed cell, 3 runs (5 atoms, 289 k-points, cell with vacuum, 4 steps): 13 to 18 s each on 16 vCPUs (AMD EPYC), summing to 47 s.", "r²SCAN+rVV10 single point with band energies (5 atoms, 289 k-points, bands at 168 k-points, cell with vacuum): 7 s on 16 vCPUs (AMD EPYC).", "Together these used 32 vCPU-minutes."]}}